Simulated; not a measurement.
{"formula": "SrCuScTeS2", "space_group": "Cmcm", "property": "Bader charges", "method": {"name": "r²SCAN, with Bader's analysis of the density", "program": "our DFT code", "known_error": "In our tests on over 100 crystals, our DFT code's and VASP's mean charges of an element differed by 0.01 e in the median, and by about 0.3 e at most, in perchlorates, where our DFT code's match a calculation with all the electrons."}, "notes": ["A Bader charge is not an oxidation state: in a salt it's usually smaller, and in an alloy it also counts how the atoms share the space.", "Our own script averages the atoms' charges, and gives any maximum of the density on a bond between two like atoms of a non-metal or metalloid to those atoms.", "The values leave out spin–orbit coupling.", "The remaining notes are on the crystal's structure and ground state.", "r²SCAN puts Cu's and Ag's filled d levels too high, so such a compound's gap is typically 0.6 to 1.1 eV too narrow, and can close."], "structure": {"cell": {"a": 3.921, "b": 13.939, "c": 10.528}, "sites": [["Sr", "4c", 0, 0.2112, 0.25], ["Cu", "4c", 0, 0.5208, 0.25], ["Sc", "4a", 0, 0, 0], ["Te", "4c", 0, 0.9012, 0.25], ["S", "8f", 0, 0.3853, 0.5715]], "relaxed_in": "r²SCAN", "starting_structure": "a calculated one from the Open Quantum Materials Database"}, "values": {"mean_charges_e": {"Sr": 1.52, "Cu": 0.26, "Sc": 1.82, "Te": -1.03, "S": -1.28}, "mean_basin_volumes_Å3": {"Sr": 19.7, "Cu": 13.6, "Sc": 10.9, "Te": 38.1, "S": 30.8}}, "ground_state": {"method": "r²SCAN", "program": "our DFT code", "energy_above_hull_meV_per_atom": 94, "magnetic_order": "none"}, "run_times": {"this_property": ["Our DFT code, r²SCAN single point with Bader charges (12 atoms, 144 k-points): 29 s on 4 vCPUs (AMD EPYC)."]}}